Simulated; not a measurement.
{"formula": "Cd2OSe", "space_group": "I-42d", "property": "doping limits", "method": {"name": "r²SCAN supercells of the charged native defects, at one k-point, corrected for their size, and set against HSE06's band edges", "program": "VASP 6.6.1, with our DFT code for the band edges and the permittivity, and pydefect 0.10.1 for the correction", "known_error": "Where two crystals' limits differed by 0.75 eV or more, the one with the lower value had reached the higher measured carrier density in 26 of 26 p-type pairs, mostly against three oxides, and 36 of 47 n-type ones, and in wide gaps the limits can be too hopeful by 0.7 eV or more."}, "notes": ["A limit is the Fermi level at which the first of these native defects costs nothing, and says nothing of whether a dopant dissolves or is shallow.", "The remaining notes are on the crystal's structure and ground state.", "The gap of an oxide of Zn, Cd, In or tetravalent Sn in r²SCAN is often half the real one."], "caution": "Some of these results are doubtful; see the notes after them.", "values": {"host_band_gap_eV": 0.84, "p_type_limit_above_valence_band_eV": 0.18, "n_type_limit_below_conduction_band_eV": -1.94, "growth_for_these_limits": "the best for each doping"}, "structure": {"cell": {"a": 5.609, "c": 10.962}, "sites": [["Cd", "8d", 0.1815, 0.25, 0.125], ["O", "4a", 0, 0, 0], ["Se", "4b", 0, 0, 0.5]], "relaxed_in": "r²SCAN", "starting_structure": "a calculated one from the Alexandria database"}, "ground_state": {"method": "r²SCAN", "program": "our DFT code", "energy_above_hull_meV_per_atom": 84, "magnetic_order": "none"}, "notes_on_the_results": {"notes": ["The limits are from vacancies of Cd, O and Se; interstitial Cd, O and Se; the antisites O on Cd, Se on Cd, Cd on O and Cd on Se. Net charges are in brackets, with any spin. With its electrons paired, each is taken at its usual charges, or, if it has none, at growing charges of both signs, up to one that is too great for it, and beyond 4 only as far as its ions' full charges lead. Unpaired electrons are tried where one of those states has a level for them. A listed state needn't be the defect's stable one anywhere in the gap, and at a high charge may include carriers that the host traps beside it. The supercell has 48 atoms, and its images lie 10.4 Å apart. There, at one mean-value k-point, away from Γ, VASP relaxed 47 defect structures with PBEsol, and then, with r²SCAN, each defect's best at each charge that it held. A relaxation stops, often at its first step in the second functional, once it is predicted to gain under 4 meV more in the first or 8 meV in the second, and that gain is counted. One that runs out of steps may have up to 50 meV left. The size correction (after Kumagai and Oba) uses a static permittivity of 12.2 to 12.7 by axis, from our DFT code's perturbation theory with r²SCAN. That functional gives this crystal a direct gap of only 0.29 eV, so the permittivity is a rough one, from a coarse k-mesh that avoids the points of high symmetry.", "Aligned by the mean electrostatic potential, HSE06's valence-band top lies 0.36 eV below r²SCAN's, and its conduction-band bottom 0.19 eV above r²SCAN's, whose gap is 0.28 eV with the supercell's settings. The chemical potentials are bounded by the crystal's competing phases, calculated in our DFT code with r²SCAN at 0 K, and by O₂ at 1000 K and 1 bar, with free energies from CODATA and the NIST-JANAF tables. Any lower form of its own formula is ignored. These energies put the crystal 84 meV per atom above its competing phases of other formulas, so it is taken as level with them, which narrows the chemical potentials' range or fixes them. No growth is in equilibrium with so unstable a crystal. Its own atoms' chemical potentials are on average 0.08 eV higher than those that are used, and one element's may be many times that, which could shift a limit either way.", "p-type limit: 0.18 eV, counted from the valence-band top into the gap. With the Fermi level there, the Se vacancy (2+) costs nothing. By HSE06's edges that is too near the edge to tell whether p-type doping is hindered. This is with chemical potentials, counted from the elements at 0 K, of −1.16 eV for Cd, −1.36 eV for O and −0.37 eV for Se, in equilibrium with solid CdO from the Materials Project, solid CdSe from the Materials Project and solid CdSeO₃ from the Materials Project.", "In that growth, with the Fermi level at the valence-band top, the formation energies, in the order in which the donors would pin it, are −0.36 eV for the Se vacancy (2+), 0.06 eV for interstitial Cd (2+), 0.07 eV for the O vacancy (2+), 0.35 eV for Cd on Se (4+), 1.14 eV for Cd on O (4+), 0.80 eV for Se on Cd (2+), 1.21 eV for Cd on O (3+, spin 1/2), 1.11 eV for Cd on O (2+), 1.19 eV for Cd on Se (2+) and 1.35 eV for Se on Cd (+, spin 1/2). Where a defect costs more at a greater charge, by these energies it never takes that charge with the Fermi level in the gap. Around the Se vacancy (2+), its 4 nearest Cd (at first 2.65 Å away) move about 0.4 Å outwards.", "n-type limit: −1.94 eV, counted from the conduction-band bottom into the gap, and so inside the band. Only with the Fermi level there would the Cd vacancy (2−) cost nothing. This is with chemical potentials, counted from the elements at 0 K, of 0.00 eV for Cd, −2.51 eV for O and −1.53 eV for Se, in equilibrium with elemental Cd, solid CdO from the Materials Project and solid CdSe from the Materials Project.", "In that growth, with the Fermi level at the conduction-band bottom, the formation energies, in the order in which the acceptors would pin it, are 3.88 eV for the Cd vacancy (2−), 3.90 eV for the Se vacancy (2−), 4.40 eV for interstitial O (2−), 4.74 eV for Cd on Se (2−), 9.71 eV for O on Cd (4−), 8.65 eV for O on Cd (3−, spin 1/2), 6.40 eV for O on Cd (2−), 3.27 eV for Cd on Se (−, spin 1/2), 3.67 eV for the Cd vacancy (−, spin 1/2), 3.79 eV for interstitial O (−, spin 1/2) and 6.19 eV for O on Cd (−, spin 1/2). Where a defect costs more at a greater charge, by these energies it never takes that charge with the Fermi level in the gap. Around the Cd vacancy (2−), its 2 nearest O (at first 2.21 Å away) move about 0.3 Å outwards, and its 2 nearest Se (at first 2.65 Å away) move about 0.3 Å inwards.", "O on Cd (2+), O on Cd (+), Se on Cd (4+) and Se on Cd (3+) are left out, since each doesn't hold that charge here, and takes electrons from the valence band or from distant atoms. The Se vacancy (−), interstitial Se (2−), interstitial Se (−), Cd on O (2−), Cd on O (−), Cd on Se (4−) and Cd on Se (3−) are left out, since each doesn't hold that charge here, and gives electrons to the conduction band or to distant atoms. Whether a defect holds a charge was tested only in PBEsol or r²SCAN, so a state that is left out might be held with the Fermi level between r²SCAN's band edge and HSE06's. Both limits lie beyond r²SCAN's own band edges, so such a state could pin the Fermi level sooner. A hole or an electron in a wide orbital that is made of a band's own states is taken to move with that band's edge from r²SCAN to HSE06. The formation energies above include that change, which is 0.39 eV for the Se vacancy (2−), 0.39 eV for Cd on Se (2−) and 0.39 eV for Cd on Se (−, spin 1/2). Far inside a band, a charge state that wasn't calculated can form first. So may one that the defect doesn't hold at the band's edge. Such a limit can therefore be too hopeful, by up to about 1 eV."]}, "run_times": {"this_property": ["Our DFT code, r²SCAN single point (8 atoms, 75 k-points): 8 s on 4 vCPUs (Intel Xeon Platinum 8375C).", "Our DFT code, HSE06 single point (8 atoms, 5×5×5 k-mesh): 34 s on 16 vCPUs (AMD EPYC).", "Our DFT code, HSE06 single point with band energies (8 atoms, 5×5×5 k-mesh, bands at 3 k-points): 47 s on 16 vCPUs (AMD EPYC).", "Our DFT code, r²SCAN single point with band energies (8 atoms, 5×5×5 k-mesh, bands at 4 k-points): 7 s on 4 vCPUs (AMD EPYC).", "Our DFT code, r²SCAN DFPT permittivity and Born charges with their ground state (8 atoms, 75 k-points): 7.1 min on 4 vCPUs (Intel Xeon 6975P-C).", "Our DFT code, r²SCAN DFPT Γ-point phonons with their ground state (8 atoms, 75 k-points): 57 min on 4 vCPUs (Intel Xeon Platinum 8375C).", "pydefect, finite-size charge corrections, 68 runs: 2 to 4 s each on 4 vCPUs (Intel Xeon), summing to 2.5 min.", "Its runs, timed or not, include those on the perfect crystal, and any on an element, but not those behind its hull of competing phases."]}}